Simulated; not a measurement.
{"material": "amorphous La₂O₃ on 4H-SiC", "family": "amorphous insulators on GaN and silicon carbide", "design": {"channel": "4H-SiC", "host": "La", "guest": null, "share": 0.2, "nitrogen": 0}, "what": "one cell of amorphous La₂O₃", "formula": "La36O54", "method": "Quenched from the melt with the learned potential PET-MAD, which also gave the vibrations, and relaxed with its cell in r²SCAN (our DFT code). The gap with vibrations is from one snapshot, so its difference from the gap at rest is noisy. A gap is at Γ. It passes over one filled level for every 20 anions, and up to as many empty ones that are spread over fewer than ten atoms. The optical permittivity is from r²SCAN in VASP.", "check_against_measurements": {"summary": "Barriers for holes were compared with 18 photoemission values from three groups, mostly of simple oxides on GaN. A change of insulator within one group's values was 0.63 eV off, against 1.03 eV for predicting no change, but among the metal oxides alone it was hardly better than predicting no change. Barriers for electrons failed the same check (1.6 eV off, no better than no change), and oxynitrides, the interface's own dipole and the other properties are unchecked.", "properties": {"barrier for holes": {"bar": "missed, with an error in a change of 0.63 eV, where 0.5 was allowed and predicting no change gives 1.03", "least_change_taken_as_resolved": "0.65 eV"}}, "failed": {"barrier for electrons": "an error in a change of 1.63 eV, against a bar of 0.50 and 1.60 for predicting no change"}}, "caveats": ["The hybrid's gaps of these glasses can miss those of real films by about 2 eV either way. Silica's is 9.9 eV against a measured 8.9 (Afanas'ev and Stesmans, 2000), and MgO's barriers on GaN are 2.3 eV for holes and 0.1 for electrons, against a measured 1.2 and 2.8 (Supardan and colleagues, 2019)."], "caution": "Some of these results are doubtful; see the notes after them.", "quench_ps": 13.8, "partly_crystallised": true, "density_g_cm3": 6.178, "optical_permittivity_zz": 4.318, "gap_ev": {"r2scan": 3.558, "hse06": 4.551, "dielectric_dependent_pbe0": 5.137, "dielectric_dependent_pbe0_with_vibrations": 4.849}, "cations": {"La": {"anions_around": 6.5, "median_bond_angstrom": 2.473}}, "largest_force_left_ev_angstrom": 0.046, "structure_from_learned_potential": {"lattice_angstrom": [[11.591, 0.0, 0.0], [0.0, 11.591, 0.0], [0.0, 0.0, 11.591]], "sites_fractional": [["La", 0.6936, 0.6204, 0.449], ["La", 0.2358, 0.2496, 0.7146], ["O", 0.7724, 0.333, 0.0918], ["O", 0.4323, 0.2907, 0.0651], ["La", 0.8967, 0.4462, 0.6695], ["O", 0.8062, 0.0229, 0.3204], ["La", 0.2822, 0.9134, 0.2198], ["O", 0.3922, 0.0856, 0.2015], ["La", 0.0766, 0.6396, 0.4323], ["La", 0.5824, 0.7661, 0.7573], ["O", 0.0657, 0.1786, 0.1066], ["O", 0.2801, 0.6867, 0.442], ["La", 0.1704, 0.5862, 0.1306], ["La", 0.0585, 0.0048, 0.9767], ["O", 0.1055, 0.6683, 0.6531], ["O", 0.9062, 0.743, 0.4655], ["O", 0.097, 0.9108, 0.3202], ["La", 0.5012, 0.0685, 0.6893], ["O", 0.951, 0.9671, 0.584], ["O", 0.711, 0.0736, 0.7578], ["La", 0.3154, 0.7992, 0.925], ["O", 0.1015, 0.148, 0.8415], ["O", 0.9791, 0.4815, 0.483], ["O", 0.096, 0.1752, 0.5926], ["O", 0.5237, 0.5776, 0.2978], ["O", 0.2149, 0.4166, 0.0232], ["O", 0.7648, 0.6139, 0.1173], ["O", 0.4076, 0.8207, 0.6634], ["La", 0.1587, 0.0121, 0.494], ["O", 0.8928, 0.9136, 0.0889], ["La", 0.9174, 0.8465, 0.284], ["La", 0.6059, 0.0092, 0.2487], ["La", 0.4323, 0.0943, 0.9968], ["La", 0.9308, 0.7811, 0.6782], ["O", 0.8953, 0.6226, 0.8119], ["La", 0.3679, 0.5045, 0.4004], ["O", 0.8817, 0.1338, 0.9516], ["O", 0.3274, 0.1098, 0.5983], ["O", 0.5001, 0.9326, 0.8775], ["La", 0.2534, 0.2699, 0.1841], ["O", 0.7159, 0.4609, 0.5816], ["La", 0.0997, 0.5717, 0.8448], ["La", 0.7086, 0.5315, 0.9234], ["O", 0.3413, 0.715, 0.0967], ["O", 0.0049, 0.6621, 0.2296], ["O", 0.9932, 0.5176, 0.0286], ["La", 0.7055, 0.2324, 0.9089], ["La", 0.7461, 0.9541, 0.9264], ["O", 0.6783, 0.8083, 0.3611], ["O", 0.2622, 0.9711, 0.0146], ["O", 0.9081, 0.2851, 0.3104], ["O", 0.7078, 0.7546, 0.9284], ["O", 0.2036, 0.1778, 0.3657], ["O", 0.6135, 0.1987, 0.3084], ["O", 0.4746, 0.8541, 0.2448], ["La", 0.8786, 0.4753, 0.2109], ["O", 0.4048, 0.335, 0.3085], ["O", 0.8402, 0.3629, 0.845], ["La", 0.9351, 0.1168, 0.7124], ["La", 0.8661, 0.1533, 0.1703], ["La", 0.5362, 0.4241, 0.659], ["La", 0.4171, 0.1581, 0.4169], ["O", 0.3313, 0.4331, 0.6026], ["O", 0.1142, 0.7458, 0.9719], ["O", 0.1799, 0.4638, 0.2982], ["O", 0.7217, 0.4494, 0.334], ["O", 0.881, 0.263, 0.5815], ["O", 0.9302, 0.9105, 0.8371], ["La", 0.4606, 0.8182, 0.4518], ["O", 0.6455, 0.0774, 0.06], ["La", 0.014, 0.3112, 0.9521], ["O", 0.5535, 0.2451, 0.5654], ["La", 0.4068, 0.4382, 0.9313], ["O", 0.562, 0.9982, 0.4905], ["O", 0.0802, 0.389, 0.7694], ["O", 0.5429, 0.518, 0.0486], ["O", 0.5091, 0.6125, 0.5418], ["La", 0.3171, 0.6422, 0.647], ["La", 0.5583, 0.6936, 0.1514], ["La", 0.0569, 0.303, 0.4382], ["La", 0.7538, 0.939, 0.5041], ["O", 0.4101, 0.2003, 0.8209], ["La", 0.9077, 0.7187, 0.0074], ["O", 0.7254, 0.7786, 0.622], ["O", 0.3292, 0.9573, 0.4087], ["O", 0.5926, 0.3777, 0.8494], ["O", 0.2931, 0.6102, 0.847], ["La", 0.7303, 0.2848, 0.4531], ["O", 0.5349, 0.5886, 0.802], ["La", 0.5751, 0.3703, 0.1971]]}, "structure_after_r2scan": {"lattice_angstrom": [[11.276, -0.544, -0.057], [-0.544, 11.769, 0.506], [-0.057, 0.506, 11.926]], "sites_fractional": [["La", 0.6854, 0.6099, 0.4087], ["La", 0.2694, 0.239, 0.7079], ["O", 0.7453, 0.3239, 0.0597], ["O", 0.3942, 0.3008, 0.0522], ["La", 0.8864, 0.4622, 0.6471], ["O", 0.8007, 0.0213, 0.3006], ["La", 0.2619, 0.9267, 0.2345], ["O", 0.3914, 0.0893, 0.2057], ["La", 0.0681, 0.6813, 0.4483], ["La", 0.5665, 0.7307, 0.7785], ["O", 0.0707, 0.1677, 0.1024], ["O", 0.2722, 0.6622, 0.4589], ["La", 0.1725, 0.5989, 0.1411], ["La", 0.0579, 0.0074, 0.9804], ["O", 0.0603, 0.6319, 0.6617], ["O", 0.8678, 0.7411, 0.4845], ["O", 0.0787, 0.89, 0.3577], ["La", 0.5173, 0.0484, 0.6856], ["O", 0.948, 0.974, 0.5898], ["O", 0.7197, 0.086, 0.7552], ["La", 0.313, 0.8123, 0.9233], ["O", 0.1199, 0.1492, 0.8379], ["O", 0.9744, 0.4949, 0.4492], ["O", 0.1069, 0.1846, 0.5974], ["O", 0.5225, 0.5606, 0.2739], ["O", 0.184, 0.4404, 0.043], ["O", 0.7828, 0.6751, 0.2022], ["O", 0.4193, 0.7747, 0.6545], ["La", 0.1503, 0.0184, 0.501], ["O", 0.8942, 0.9227, 0.093], ["La", 0.8887, 0.8433, 0.282], ["La", 0.5877, 0.0026, 0.2473], ["La", 0.4249, 0.1186, 0.0033], ["La", 0.9158, 0.7898, 0.6952], ["O", 0.8788, 0.6501, 0.8406], ["La", 0.3641, 0.4959, 0.3924], ["O", 0.8816, 0.1464, 0.939], ["O", 0.3295, 0.0851, 0.6105], ["O", 0.5094, 0.9065, 0.8572], ["La", 0.2347, 0.2775, 0.1949], ["O", 0.7162, 0.455, 0.5447], ["La", 0.0727, 0.5787, 0.8647], ["La", 0.7556, 0.5028, 0.9444], ["O", 0.3628, 0.6646, 0.0535], ["O", 0.0337, 0.6802, 0.2474], ["O", 0.9521, 0.5413, 0.054], ["La", 0.7102, 0.2326, 0.8817], ["La", 0.7294, 0.9535, 0.9235], ["O", 0.6508, 0.8144, 0.3681], ["O", 0.2647, 0.9746, 0.0185], ["O", 0.9197, 0.288, 0.3048], ["O", 0.6929, 0.7563, 0.9644], ["O", 0.1888, 0.1725, 0.3714], ["O", 0.6135, 0.192, 0.3039], ["O", 0.4376, 0.8423, 0.2303], ["La", 0.9048, 0.493, 0.2476], ["O", 0.4035, 0.3286, 0.3082], ["O", 0.9319, 0.4052, 0.8373], ["La", 0.9396, 0.1172, 0.7122], ["La", 0.862, 0.167, 0.161], ["La", 0.5451, 0.4113, 0.6474], ["La", 0.4223, 0.1529, 0.4175], ["O", 0.3175, 0.3991, 0.5728], ["O", 0.111, 0.7504, 0.9834], ["O", 0.1774, 0.4453, 0.2895], ["O", 0.7199, 0.4343, 0.3137], ["O", 0.8905, 0.2797, 0.587], ["O", 0.9264, 0.9205, 0.8441], ["La", 0.447, 0.8044, 0.4616], ["O", 0.628, 0.0676, 0.0513], ["La", 0.0656, 0.3029, 0.9338], ["O", 0.5547, 0.2393, 0.5532], ["La", 0.3743, 0.482, 0.9447], ["O", 0.5678, 0.9959, 0.4956], ["O", 0.2142, 0.4057, 0.8086], ["O", 0.5723, 0.5211, 0.0343], ["O", 0.5111, 0.5872, 0.5172], ["La", 0.2986, 0.5863, 0.659], ["La", 0.5618, 0.6946, 0.1326], ["La", 0.067, 0.3158, 0.446], ["La", 0.7518, 0.9289, 0.4981], ["O", 0.4787, 0.1956, 0.8138], ["La", 0.8993, 0.7354, 0.0271], ["O", 0.7163, 0.8183, 0.672], ["O", 0.3242, 0.9528, 0.4138], ["O", 0.6968, 0.4104, 0.7866], ["O", 0.2687, 0.6481, 0.8374], ["La", 0.7326, 0.2793, 0.4458], ["O", 0.4726, 0.5414, 0.771], ["La", 0.5692, 0.368, 0.1876]]}, "notes_on_the_results": {"known_limit": "Against 12 measured cases on GaN and SiC, ten of this method's conduction edges were within about 0.8 eV, as often high as low. MgO's was about 3 eV too low, and that of an oxide of Al and Ti 1.5 eV too high. So a change in the barrier for electrons between insulators was no better than predicting none. "}, "run_times": ["r²SCAN and HSE06 on the channel's crystal in our DFT code (8 atoms): 8 s on 16 vCPUs (Intel Xeon).", "melt, quench and vibrations of the glass with PET-MAD, 6 runs (90 atoms): 837 to 2,904 s each on 4 vCPUs (AMD EPYC, Intel Xeon).", "r²SCAN relaxation of the glass in our DFT code, 6 runs (90 atoms): 275 to 450 s each on 16 vCPUs (AMD EPYC, Intel Xeon).", "levels of the glass in our DFT code, once with HSE06 and twice with dielectric-dependent PBE0, 6 runs (90 atoms): 260 to 976 s each on 16 vCPUs (AMD EPYC, Intel Xeon).", "melt and quench of the insulator on the channel with PET-MAD, 10 runs (265 atoms): 684 to 1,823 s each on 16 vCPUs (AMD EPYC, Intel Xeon).", "r²SCAN relaxation of the stack in our DFT code, 10 runs (361 atoms): 187 to 464 s each on 16 vCPUs (AMD EPYC, Intel Xeon)."]}